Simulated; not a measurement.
{"formula": "LaCo2Ge2", "space_group": "I4/mmm", "property": "altermagnetism and spin splitting", "method": {"name": "r²SCAN", "program": "dft", "known_error": "Its classing of a given order agreed with a second analysis for all 137 antiferromagnets in our tests, so it is as sure as the calculated order and structure."}, "notes": ["In the calculated order, spins are opposed in half of the Co–Co pairs at 2.93 Å and in all at 4.14 Å. The real crystal's pattern can be another.", "The remaining notes are on the crystal's structure and ground state.", "r²SCAN can give a metal moments that are too large, or that the real one lacks, and can choose the wrong order."], "caution": "The crystal's structure or ground state is in some doubt; see the notes after the results.", "structure": {"cell": {"a": 4.141, "c": 10.112}, "sites": [["La", "2a", 0, 0, 0], ["Co", "4d", 0, 0.5, 0.25], ["Ge", "4e", 0, 0, 0.3621]], "relaxed_in": "r²SCAN", "starting_structure": "a calculated one from the Materials Project"}, "values": {"is_altermagnet": false, "largest_spin_moment_within_a_sphere_μB": 1.15}, "ground_state": {"method": "r²SCAN", "program": "dft", "energy_above_hull_meV_per_atom": 0, "magnetic_order": "antiferromagnetic"}, "notes_on_the_results": {"notes": ["It isn't an altermagnet, since a translation takes one spin's atoms to the other's, which makes the two spins' bands the same at every k-point. None of the orders that were searched is one.", "The remaining notes are on the crystal's structure and ground state.", "In its magnetic order, a distortion strains the crystal by up to 1.2%, which is averaged out in the structure that is given."]}}